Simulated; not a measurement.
{"series": "Ions by the loss of F from WF4Clₙ, in the gas", "what_changes": "the number of Cl ligands, n", "about": "These values are gathered from the members' own records, and the series may have further members that aren't given here. A pair of members is compared in the methods that have both. The methods disagree on it if two put it in opposite orders, each by more than any stated margin, and it's otherwise too close to tell if one is within that margin. Signs are counted likewise. A percentage is null where the mean size is within the margin. Agreement between methods doesn't show that they're right.", "quantities": [{"quantity": "the threshold at 0 K of dissociative attachment, with the electron on what is lost, in eV", "methods_and_checks": ["A threshold is the least energy that an electron has to bring for the parts at rest, with no barrier or resonance calculated, and a negative one means that the step gives out energy. Single points in PySCF, in a triple-zeta basis with diffuse functions (quadruple zeta for CCSD(T)), on ωB97X-D3(BJ) structures, with a shared spin–orbit shift and, unless the value is vertical, zero-point energy. A member may never have been made. Each ion has the lowest form that any start reached. Other isomers weren't searched for, and may lie lower. Thresholds of attachment aren't checked against measurements."], "members": [{"member": "e⁻ + WF4 → WF3 + F⁻", "note": "The doublet of WF3 lies too close to its quartet to be sure of its spin.", "ωB97M-V": 2.17, "PBE0-D3(BJ)": 1.98, "r²SCAN-D4": 2.27, "B2GP-PLYP-D3(BJ)": 2.12, "CCSD(T)": 2.11}, {"member": "e⁻ + WF4Cl → WF3Cl + F⁻", "note": "The triplet of WF3Cl lies too close to its singlet to be sure of its spin.", "ωB97M-V": 1.45, "PBE0-D3(BJ)": 1.66, "r²SCAN-D4": 1.75, "B2GP-PLYP-D3(BJ)": 1.49, "CCSD(T)": 1.41}, {"member": "e⁻ + WF4Cl2 → WF3Cl2 + F⁻", "ωB97M-V": 0.89, "PBE0-D3(BJ)": 1.09, "r²SCAN-D4": 1.47, "B2GP-PLYP-D3(BJ)": 1.07, "CCSD(T)": 1.0}], "agreement": {"margin": 0.05, "all methods": {"on_each_member's_sign": {"agree": 3, "disagree": 0}, "on_each_pair's_order": {"agree": 3, "disagree": 0}}, "PBE0-D3(BJ) against ωB97M-V": {"on_each_member's_sign": {"agree": 3, "disagree": 0}, "on_each_pair's_order": {"agree": 3, "disagree": 0}, "mean_difference": 0.0733, "mean_absolute_difference_as_percent_of_the_mean_size": 13.3, "mean_absolute_difference_in_changes_between_members_as_percent_of_their_mean_size": 31.2}, "r²SCAN-D4 against ωB97M-V": {"on_each_member's_sign": {"agree": 3, "disagree": 0}, "on_each_pair's_order": {"agree": 3, "disagree": 0}, "mean_difference": 0.327, "mean_absolute_difference_as_percent_of_the_mean_size": 21.7, "mean_absolute_difference_in_changes_between_members_as_percent_of_their_mean_size": 37.5}, "B2GP-PLYP-D3(BJ) against ωB97M-V": {"on_each_member's_sign": {"agree": 3, "disagree": 0}, "on_each_pair's_order": {"agree": 3, "disagree": 0}, "mean_difference": 0.0567, "mean_absolute_difference_as_percent_of_the_mean_size": 6.0, "mean_absolute_difference_in_changes_between_members_as_percent_of_their_mean_size": 18.0}, "CCSD(T) against ωB97M-V": {"on_each_member's_sign": {"agree": 3, "disagree": 0}, "on_each_pair's_order": {"agree": 3, "disagree": 0}, "mean_difference": 0.00333, "mean_absolute_difference_as_percent_of_the_mean_size": 4.7, "mean_absolute_difference_in_changes_between_members_as_percent_of_their_mean_size": 13.3}}}, {"quantity": "the threshold at 0 K of dissociative ionisation, in eV", "methods_and_checks": ["A threshold is the least energy that an electron has to bring for the parts at rest, with no barrier or resonance calculated, and a negative one means that the step gives out energy. Single points in PySCF, in a triple-zeta basis with diffuse functions (quadruple zeta for CCSD(T)), on ωB97X-D3(BJ) structures, with a shared spin–orbit shift and, unless the value is vertical, zero-point energy. A member may never have been made. Each ion has the lowest form that any start reached. Other isomers weren't searched for, and may lie lower. The check that follows covers only the members that are marked as within it. On 16 measured thresholds of dissociative ionisation (of halomethanes, three hydrides and three carbonyls), ωB97M-V is off by a mean of 0.25 eV (2.1%), which passes the limit of 3% that was set beforehand, as do its trends."], "members": [{"member": "e⁻ + WF4 → WF3⁺ + F + 2 e⁻", "note": "The methods disagree on the spin of WF3⁺: the triplet is lower in PBE0-D3(BJ) and B2GP-PLYP-D3(BJ), by up to 0.09 eV. The relaxed WF3⁺ is taken as the singlet in every method. In ωB97M-V, WF3⁺ is a mixture of spins (⟨S²⟩ is 0.47, against 0.00 for a pure singlet), and no energy is corrected for that.", "ωB97M-V": 13.88, "PBE0-D3(BJ)": 13.72, "r²SCAN-D4": 13.83, "B2GP-PLYP-D3(BJ)": 13.9, "CCSD(T)": 13.96}, {"member": "e⁻ + WF4Cl → WF3Cl⁺ + F + 2 e⁻", "ωB97M-V": 13.41, "PBE0-D3(BJ)": 13.25, "r²SCAN-D4": 13.35, "B2GP-PLYP-D3(BJ)": 13.34, "CCSD(T)": 13.39}, {"member": "e⁻ + WF4Cl2 → WF3Cl2⁺ + F + 2 e⁻", "ωB97M-V": 13.14, "PBE0-D3(BJ)": 13.02, "r²SCAN-D4": 13.21, "B2GP-PLYP-D3(BJ)": 13.06, "CCSD(T)": 13.13}], "agreement": {"margin": 0.05, "all methods": {"on_each_member's_sign": {"agree": 3, "disagree": 0}, "on_each_pair's_order": {"agree": 3, "disagree": 0}}, "PBE0-D3(BJ) against ωB97M-V": {"on_each_member's_sign": {"agree": 3, "disagree": 0}, "on_each_pair's_order": {"agree": 3, "disagree": 0}, "mean_difference": -0.147, "mean_absolute_difference_as_percent_of_the_mean_size": 1.1, "mean_absolute_difference_in_changes_between_members_as_percent_of_their_mean_size": 5.4}, "r²SCAN-D4 against ωB97M-V": {"on_each_member's_sign": {"agree": 3, "disagree": 0}, "on_each_pair's_order": {"agree": 3, "disagree": 0}, "mean_difference": -0.0133, "mean_absolute_difference_as_percent_of_the_mean_size": 0.4, "mean_absolute_difference_in_changes_between_members_as_percent_of_their_mean_size": 17.6}, "B2GP-PLYP-D3(BJ) against ωB97M-V": {"on_each_member's_sign": {"agree": 3, "disagree": 0}, "on_each_pair's_order": {"agree": 3, "disagree": 0}, "mean_difference": -0.0433, "mean_absolute_difference_as_percent_of_the_mean_size": 0.4, "mean_absolute_difference_in_changes_between_members_as_percent_of_their_mean_size": 13.5}, "CCSD(T) against ωB97M-V": {"on_each_member's_sign": {"agree": 3, "disagree": 0}, "on_each_pair's_order": {"agree": 3, "disagree": 0}, "mean_difference": 0.0167, "mean_absolute_difference_as_percent_of_the_mean_size": 0.3, "mean_absolute_difference_in_changes_between_members_as_percent_of_their_mean_size": 13.5}}}, {"quantity": "the threshold at 0 K of dissociative attachment, with the electron on what remains, in eV", "methods_and_checks": ["A threshold is the least energy that an electron has to bring for the parts at rest, with no barrier or resonance calculated, and a negative one means that the step gives out energy. Single points in PySCF, in a triple-zeta basis with diffuse functions (quadruple zeta for CCSD(T)), on ωB97X-D3(BJ) structures, with a shared spin–orbit shift and, unless the value is vertical, zero-point energy. A member may never have been made. Each ion has the lowest form that any start reached. Other isomers weren't searched for, and may lie lower. Thresholds of attachment aren't checked against measurements."], "members": [{"member": "e⁻ + WF4 → WF3⁻ + F", "ωB97M-V": 4.25, "PBE0-D3(BJ)": 4.11, "r²SCAN-D4": 4.45, "B2GP-PLYP-D3(BJ)": 4.22, "CCSD(T)": 4.14}, {"member": "e⁻ + WF4Cl → WF3Cl⁻ + F", "ωB97M-V": 2.4, "PBE0-D3(BJ)": 2.6, "r²SCAN-D4": 2.91, "B2GP-PLYP-D3(BJ)": 2.52, "CCSD(T)": 2.35}, {"member": "e⁻ + WF4Cl2 → WF3Cl2⁻ + F", "note": "CCSD(T) is unsure, since its triples move it by 0.76 eV for this value.", "ωB97M-V": 1.14, "PBE0-D3(BJ)": 1.44, "r²SCAN-D4": 2.11, "B2GP-PLYP-D3(BJ)": 1.53, "CCSD(T)": 1.3}], "agreement": {"margin": 0.05, "all methods": {"on_each_member's_sign": {"agree": 3, "disagree": 0}, "on_each_pair's_order": {"agree": 3, "disagree": 0}}, "PBE0-D3(BJ) against ωB97M-V": {"on_each_member's_sign": {"agree": 3, "disagree": 0}, "on_each_pair's_order": {"agree": 3, "disagree": 0}, "mean_difference": 0.12, "mean_absolute_difference_as_percent_of_the_mean_size": 8.2, "mean_absolute_difference_in_changes_between_members_as_percent_of_their_mean_size": 14.1}, "r²SCAN-D4 against ωB97M-V": {"on_each_member's_sign": {"agree": 3, "disagree": 0}, "on_each_pair's_order": {"agree": 3, "disagree": 0}, "mean_difference": 0.56, "mean_absolute_difference_as_percent_of_the_mean_size": 21.6, "mean_absolute_difference_in_changes_between_members_as_percent_of_their_mean_size": 24.8}, "B2GP-PLYP-D3(BJ) against ωB97M-V": {"on_each_member's_sign": {"agree": 3, "disagree": 0}, "on_each_pair's_order": {"agree": 3, "disagree": 0}, "mean_difference": 0.16, "mean_absolute_difference_as_percent_of_the_mean_size": 6.9, "mean_absolute_difference_in_changes_between_members_as_percent_of_their_mean_size": 13.5}, "CCSD(T) against ωB97M-V": {"on_each_member's_sign": {"agree": 3, "disagree": 0}, "on_each_pair's_order": {"agree": 3, "disagree": 0}, "mean_difference": 0.0, "mean_absolute_difference_as_percent_of_the_mean_size": 4.1, "mean_absolute_difference_in_changes_between_members_as_percent_of_their_mean_size": 8.7}}}]}